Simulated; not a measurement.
{"formula": "Ta5Ru6Al", "space_group": "Immm", "property": "plasma frequency and Fermi velocity", "method": {"name": "r²SCAN", "program": "The DFT code and BoltzTraP2 26.3.1", "known_error": "In our tests on 28 metals, its plasma frequencies missed the measured ones by 13% in the median and were mostly too high, most of all in the magnets Fe and FeSn, at 1.7 and 2.6 times the measured."}, "notes": ["BoltzTraP2 interpolated the bands from 1178 irreducible k-points. The sums over the Fermi surface are at 300 K, without spin–orbit coupling. The plasma frequency is Drude's, unscreened. All electrons are taken to have one mean free path λ, which isn't calculated. Correlations that make electrons heavier are left out."], "structure": {"cell": {"a": 4.332, "b": 6.559, "c": 12.923}, "sites": [["Ta", "2a", 0, 0, 0], ["Ta", "4i", 0, 0, 0.331], ["Ta", "4j", 0.5, 0, 0.1543], ["Ru", "4h", 0, 0.2288, 0.5], ["Ru", "8l", 0, 0.2615, 0.1677], ["Al", "2d", 0.5, 0, 0.5]], "relaxed_in": "r²SCAN", "starting_structure": "a calculated one from the Alexandria database"}, "values": {"plasma_frequency_eV": 3.35, "rms_fermi_velocity_1e5_m_per_s": 3.22, "resistivity_times_mean_free_path_1e-16_ohm_m2": 15.4, "lowest_plasma_frequency_eV": 2.76, "highest_plasma_frequency_eV": 4.25, "resistivity_times_mean_free_path_along_best_axis_1e-16_ohm_m2": 9.31, "resistivity_times_mean_free_path_along_worst_axis_1e-16_ohm_m2": 23.7}, "ground_state": {"method": "r²SCAN", "program": "dft", "energy_above_hull_meV_per_atom": 61, "magnetic_order": "none"}, "notes_on_the_results": {"notes": ["The plasma frequency is 4.25 eV along b, 2.82 along a and 2.76 along c, with a root mean square of 3.35. On their own k-mesh, these sums have 0.63 states per eV and atom at the Fermi level.", "The resistivity times λ is 9.31 × 10⁻¹⁶ Ω m² along b, 22.4 along a and 23.7 along c, with a harmonic mean of 15.4."]}, "run_times": {"this_property": ["r²SCAN single point with band energies, 8 runs (12 atoms, 243 k-points): from 13 s (bands at 77 k-points) to 22 s (bands at 589 k-points) on 16 vCPUs (AMD EPYC), summing to 2.5 min.", "BoltzTraP2, band interpolation and Boltzmann transport, 4 runs (12 atoms, 7 bands): from 3 s (77 irreducible k-points) to 11 s (1,178 irreducible k-points) on 4 vCPUs (AMD EPYC), summing to 25 s.", "Together these used 41 vCPU-minutes."]}}